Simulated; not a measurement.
{"formula": "Yb2CdS4", "space_group": "Fd-3m", "property": "a lanthanide's 4f levels, the gap with them, and whether a valence holds", "method": {"name": "r²SCAN+U on the 4f shell, starting from the crystal as relaxed in r²SCAN", "program": "our DFT code", "settings": {"U": 5, "valence": 3}, "run_in": "r²SCAN+U, with Yb³⁺ and U = 5 eV", "in_general": "The crystal is recalculated, unmoved, with U on the 4f electrons, their spins usually parallel, without spin–orbit coupling or multiplets. Gaps are mostly too narrow: at U = 5 eV, EuO gets 0.3 eV in its measured cell, against 0.9 measured (Steeneken, arXiv:1203.6771), and less if relaxed without U. Trivalent ions' 4f levels lie too low against anions' states (empty ones by 1.5–2.5 eV in four oxides), widening Ce³⁺'s gaps. Our DFT code or VASP gives the states and their weights on the 4f shell, and our own scripts steer the shell to its valence and read the levels from those weights.", "caveats": ["This method tends to put a trivalent ion's 4f levels too low against an anion's states. At U = 5 eV, measured gaps put that error at 1.5 to 2.5 eV for the empty levels of four oxides. Filled levels seem at least as far off, and the error may be different beside other anions.", "The ground state's runs didn't search the filling of the open d or f shell, so a state of lower energy, perhaps with a gap, may have been missed.", "The U of 5 eV was chosen here among published values, partly by the measured gaps of the lanthanides' sesquioxides, which may have included this crystal."]}, "structure": {"origin_choice": 2, "cell": {"a": 11.12}, "sites": [["Yb", "16c", 0, 0, 0], ["Cd", "8b", 0.375, 0.375, 0.375], ["S", "32e", 0.2424, 0.2424, 0.2424]], "relaxed_in": "r²SCAN", "starting_structure": "a calculated one from the Materials Project"}, "values": {"band_gap_with_the_4f_electrons_by_r²SCAN+U_in_eV": 1.05, "position_of_the_highest_filled_4f_level_by_r²SCAN+U_in_eV": -5.0, "position_of_the_lowest_empty_4f_level_by_r²SCAN+U_in_eV": 1.1, "whether_the_4f_shell_keeps_its_valence_in_r²SCAN+U": true}, "notes_on_the_results": {"notes": ["4f levels: our DFT code calculated the crystal again in r²SCAN+U, with U − J = 5 eV on Yb's 4f electrons, which are in the valence, without spin–orbit coupling and without moving an atom. It started Yb as Yb³⁺, 4f¹³, with all 4f spins parallel. Its U acts on the neutral atom's orbitals, made orthogonal to their neighbours'.", "The shell keeps that count. Its empty orbitals take 0.04 electrons more, by mixing with the neighbours' states.", "The highest filled 4f level is centred 5.0 eV below the top of the filled states that are less than half 4f, and the lowest empty one 1.1 eV above that top. This method tends to put a trivalent ion's 4f levels too low against an anion's states. At U = 5 eV, measured gaps put that error at 1.5 to 2.5 eV for the empty levels of four oxides. Filled levels seem at least as far off, and the error may be different beside other anions.", "Band gap with the 4f electrons: 1.05 eV, from states that are 0% 4f to states that are 98% 4f. Between the states that are less than half 4f, it is about 1.6 eV.", "The spin moment on Yb, by Hirshfeld's partition, is 0.98 μB, and the net spin moment 2.00 μB per formula unit. By Hund's rules the free ion has an orbital moment too, which is left out here, and which adds to the spin, for J = 7/2 and gJ = 4.00 μB.", "Which orbitals start filled was chosen by a search in PBEsol+U, which doesn't prove that no filling is lower.", "That search and a first r²SCAN+U run were in our DFT code. The final run began from the first one's filling, and was free to descend from it to a nearby lower state.", "Our comparisons with measurement were made on an earlier build, with other PAW data, and haven't been repeated on this one."]}, "run_times": {"this_calculation": ["Our DFT code, r²SCAN+U ground state and band edges, after a search of 4f occupations in PBEsol+U (14 atoms, 4×4×4 k-mesh, spin-polarised): 7.0 min on 16 vCPUs (Intel Xeon).", "Our DFT code, r²SCAN+U ground state and band edges, from the first run's 4f occupations (14 atoms, 4×4×4 k-mesh, spin-polarised): 51 s on 16 vCPUs (Intel Xeon).", "Together these used 2.1 vCPU-hours."]}}